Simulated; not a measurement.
{"formula": "Mo2FeNi6", "space_group": "C2/m", "property": "altermagnetism and spin splitting", "method": {"name": "r²SCAN", "program": "dft", "known_error": "Its classing of a given order agreed with a second analysis for all 137 antiferromagnets in our tests, so it is as sure as the calculated order and structure."}, "notes": ["The remaining notes are on the crystal's structure and ground state.", "r²SCAN puts the magnetic metals Cr, Fe and Co too low in energy beside many of their compounds, so one that has been made can seem unstable, most of all where that element is among its competing phases.", "r²SCAN can give a metal moments that are too large, or that the real one lacks, and can choose the wrong order."], "structure": {"cell": {"a": 10.81, "b": 3.599, "c": 5.68, "beta": 108.52}, "sites": [["Mo", "4i", 0.4395, 0, 0.6702], ["Fe", "2a", 0, 0, 0], ["Ni", "4i", 0.1119, 0, 0.6695], ["Ni", "4i", 0.2236, 0, 0.3304], ["Ni", "4i", 0.3322, 0, 0.0021]], "relaxed_in": "r²SCAN", "starting_structure": "a calculated one from the Alexandria database"}, "values": {"is_altermagnet": false, "largest_spin_moment_within_a_sphere_μB": 2.47}, "ground_state": {"method": "r²SCAN", "program": "dft", "energy_above_hull_meV_per_atom": 143, "magnetic_order": "antiferromagnetic"}, "notes_on_the_results": {"notes": ["In the calculated order, spins are parallel out to 3.60 Å, and opposed in all of the Fe–Fe pairs at 5.68 Å and in none at 5.70 Å. The real crystal's pattern can be another.", "It isn't an altermagnet, since a translation takes one spin's atoms to the other's, which makes the two spins' bands the same at every k-point. None of the orders that were searched is one."]}}